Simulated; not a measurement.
{"formula": "BaPdIn6", "space_group": "P4/mmm", "property": "plasma frequency and Fermi velocity", "method": {"name": "r²SCAN", "program": "The DFT code and BoltzTraP2 26.3.1", "known_error": "In our tests on 28 metals, its plasma frequencies missed the measured ones by 13% in the median and were mostly too high, most of all in the magnets Fe and FeSn, at 1.7 and 2.6 times the measured."}, "notes": ["BoltzTraP2 interpolated the bands from 252 irreducible k-points. The sums over the Fermi surface are at 300 K, without spin–orbit coupling. The plasma frequency is Drude's, unscreened. All electrons are taken to have one mean free path λ, which isn't calculated. Correlations that make electrons heavier are left out."], "values": {"plasma_frequency_eV": 5.11, "rms_fermi_velocity_1e5_m_per_s": 9.42, "resistivity_times_mean_free_path_1e-16_ohm_m2": 18.2, "lowest_plasma_frequency_eV": 3.4, "highest_plasma_frequency_eV": 5.79, "resistivity_times_mean_free_path_along_best_axis_1e-16_ohm_m2": 14.3, "resistivity_times_mean_free_path_along_worst_axis_1e-16_ohm_m2": 39.8}, "structure": {"cell": {"a": 4.828, "c": 9.125}, "sites": [["Ba", "1a", 0, 0, 0], ["Pd", "1b", 0, 0, 0.5], ["In", "2h", 0.5, 0.5, 0.1533], ["In", "4i", 0, 0.5, 0.3381]], "relaxed_in": "r²SCAN", "starting_structure": "a calculated one from the Open Quantum Materials Database"}, "ground_state": {"method": "r²SCAN", "program": "dft", "energy_above_hull_meV_per_atom": 12, "magnetic_order": "none"}, "notes_on_the_results": {"notes": ["The plasma frequency is 5.79 eV in the ab plane and 3.40 along c, with a root mean square of 5.11. On their own k-mesh, these sums have 0.30 states per eV and atom at the Fermi level.", "The resistivity times λ is 14.3 × 10⁻¹⁶ Ω m² in the ab plane and 39.8 along c, with a harmonic mean of 18.2."]}, "run_times": {"this_property": ["r²SCAN single point with band energies, 2 runs (8 atoms, 192 k-points): 20 s (bands at 50 k-points) and 22 s (bands at 105 k-points) on 4 vCPUs (AMD EPYC).", "r²SCAN single point with band energies, 3 runs (8 atoms, 192 k-points): from 14 s (bands at 252 k-points) to 18 s (bands at 320 k-points) on 16 vCPUs (AMD EPYC), summing to 48 s.", "BoltzTraP2, band interpolation and Boltzmann transport, 3 runs (8 atoms): from 8 s (3 bands, 50 irreducible k-points) to 10 s (5 bands, 105 irreducible k-points) on 4 vCPUs (Intel Xeon), summing to 26 s.", "Together these used 17 vCPU-minutes."]}}